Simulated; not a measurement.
{"film": "amorphous In–Ga–Zn oxide (In:Ga:Zn = 1:3:2)", "defect": "a doubly ionised oxygen vacancy", "series": "Oxygen vacancies in whole cells of amorphous In–Ga–Zn oxides, from film to film", "method": "Plane-wave PAW DFT in our DFT code, at the one k-point (¼, ¼, ¼) and at the film's own fixed lattice. r²SCAN found the structures, with the middle of a smooth cutoff at 330 eV in the searches and then at 540 eV. HSE06, DD-PBE0 and HISS are single points at those structures, at 510 eV. DD-PBE0 has 1/ε∞ = 0.294 of exact exchange, by the film's calculated ε∞, and HISS is a double range-separated hybrid. An even number of electrons was relaxed without spin, and then tested for a lower magnetic state in r²SCAN, but not in the hybrids. \"HSE06, relaxed\" has each structure converged again in HSE06. The search alone was at the k-point (½, ½, ½). A site is named by the metals about its O in the perfect film. A vacancy's site is the O's place that is left over when all O are matched to those by the least movement. The vacancy was relaxed at every O, and again with each near O halfway into it. Further starts came from a learned potential, which relaxed nine hard shakes at every O, and annealed the 16 lowest sites for 16 ps at up to 900 K. The neutral vacancy was relaxed at every O and about the lowest ionised forms, with metals drawn together, but had no anneal of its own, which may raise the level. A neutral form counts only if it keeps its electrons, though one that gives them to the conduction band may lie lower. A minimum or a hop wasn't kept if its atoms that move over 0.5 Å (16 or more, for a neutral form) form a chain across the cell, and so join their own images. A glass can relax for good when it's disturbed. So at low or limiting minima the defect was undone and the film relaxed, and any gain of over 0.05 eV was added back there, and at each minimum that is nearer to that film than to the first. That test can miss a gain, so a low site may still owe some of its depth to one. It can also find a gain that a form hadn't taken, which puts that form too high. A vacancy's O was put back in its own place and in other holes, 24 of them for the lowest sites. A minimum's chain across the cell was counted from the first film. But once the search had ended, up to two refused minima of charge +2 were tested further, if they lay over 0.05 eV under the lowest and had no chain as counted from a film that had relaxed for good. Each was kept if it stayed that low after more tests for a gain, and also after allowing for its change against plain vacancies in a cell four times as large. A gain that those tests found was also added back at any kept minimum that is nearer to its film than to every earlier one. The table's energies are r²SCAN single points at 540 eV on the search's structures. An O's lowest minimum may also be one that the search for hops came upon, and the low sites were searched hardest. The cell's lowest were relaxed again at 540 eV. A linear fit of ours, of the hybrids' energies to interatomic distances, then picked any further minima of charge +2 that a hybrid might put under the lowest, and up to three of those were converged too. One was passed over if it lay in another relaxed film, or if its own or a neighbour's undoing showed a gain in r²SCAN, or by that fit one of over half its depth in a hybrid. No value is the fit's. A formation energy has the Fermi level at the same method's conduction edge, with the atoms at rest, counts O from ½O₂ and H from ½H₂, and has Kumagai and Oba's correction for a charge's images, as the mean over the cell's converged structures at that charge. The level is the Fermi level at which the lowest forms that were found at the two charges tie, wherever they lie in the cell. It's counted from that edge, so one in the gap is negative. Lengths, charges and harmonic wavenumbers are r²SCAN's. In, Ga and Zn count as bonded to O within 2.65, 2.35 and 2.5 Å, and to H within 2.45, 2.2 and 2.25. A bond to O is broken or made if it passes that by 0.15 Å on both sides.", "film's_making": "The film is modelled by 8 cubic, periodic and stoichiometric cells of 168 atoms, with no surface and no hydrogen of their own. A learned potential cooled each from a melt, at 10 K/ps from 1,900 to 700 K, at no pressure. r²SCAN relaxed the cells to zero pressure, though a cube keeps a shear stress of about 1 GPa, and aged them: it put a vacancy (neutral, and +2) or a proton at each O, or a hydride beside each metal atom, relaxed, undid that and relaxed again, and kept any form that was over 0.04 eV lower with no O–O or metal–metal bond. A wider search can still find lower ones. A sputtered or ALD film isn't made so, and its structure may differ.", "known_errors": "In six cells of different compositions, r²SCAN's search for the ionised vacancy went on with more starts at every O, about 65% more hops and a longer anneal at 1,000 K, which lowered the lowest site in two, by 0.05 and 0.15 eV (2 and 10% of the long-range barrier). None of those cells was of lowered density. A minimum that is nearer to several relaxed films than to the first takes the greatest of their gains, which may be too much. At the search's own sites every method takes r²SCAN's gain, which the lowest has in about a third of the cells. Some of a site's depth in a hybrid may be a gain of the film's that r²SCAN lacks. The remaining tests were of defects at single sites in such films. Forms in five compositions were relaxed again in cells eight times as large, in r²SCAN at the lower cutoff and with no new search. Some bare vacancies then gave their electrons to the band, and fell by 0.4 to 1.5 eV (30% of r²SCAN's gap or more), so the small cell can hold forms that a film wouldn't. They were all three neutral ones whose filled level lay within 0.3 eV of the conduction edge, three of 13 from there to 0.7, and seven of nine at +1 within 0.6, but none of 13 deeper forms. With electrons kept at the defect, 39 levels moved by 0.05 eV (root mean square; 4% of that gap), and 81 formation energies by 0.06, but 20 others, in which more than five atoms move over 0.5 Å, by 0.18 (15%). At the same structures, 16 r²SCAN levels differed in VASP by 0.04 eV, and 40 formation energies by 0.07 (root mean squares; 3 and 5% of the gap). From each method's conduction edge, 29 levels lay on average 0.57 eV higher in r²SCAN than in the RPA with G₀W₀'s edge, and 0.40 higher in HSE06 (19 and 14% of G₀W₀'s gap). DD-PBE0's and HISS's differed from the RPA's by 2 and 5% of it (root mean squares), though their gaps are 17% wider.", "lab_check": "We found no measured thermodynamic level or formation energy of this defect in an amorphous film, so those and their trends with composition are unchecked. In crystalline ZnO, each method makes the vacancy deep, with no stable +1 charge, as is observed. Its filled level's depth there was 32% (1.0 eV) less than its absorption peak's energy in HSE06, which misses our bar of 0.8 eV, and 9 to 11% less in DD-PBE0 and HISS. With no bar set, 53 neutral vacancies' filled levels in amorphous InGaZnO₄ were compared with the mean optical depths of states in two sorts of transistor, which were put down to vacancies only by comparison with DFT. On average HSE06's were 17 and 31% too shallow, DD-PBE0's 36 and 13% too deep, and HISS's within 15%. HSE06's gap of amorphous InGaZnO₄ is 21% under measured ones, and DD-PBE0's and HISS's are 8 to 9% over.", "cell": {"name": "cell 4", "atoms": "In12 Ga36 Zn24 O96", "side_Å": 12.92, "film's_density_g/cm³": 5.48, "defects_per_cm³": "5e+20"}, "table_in_r²SCAN": {"columns": "the O that was taken out and its metals; after a plain relaxation, the O whose place is vacant, the furthest move of an atom in Å and the energy; and the energy of the lowest minimum that was found with the first O's place vacant. Energies are in eV, over the table's lowest.", "rows": ["72 InGaZn2 72 1.3 1.61 1.61", "73 InZn3 73 1.1 1.36 0.94", "74 Ga3Zn 74 1.2 2.20 1.91", "75 Ga2Zn 109 2.8 0.77 2.02", "76 GaZn3 76 0.8 0.71 0.00", "77 GaZn2 77 1.0 1.90 1.90", "78 Ga2Zn 78 0.9 2.22 2.22", "79 InGa2 79 1.0 1.99 1.99", "80 GaZn3 80 1.2 2.04 2.04", "81 Ga2Zn 81 0.8 2.85 2.85", "82 Ga3 82 1.1 2.17 2.17", "83 InGaZn 83 1.5 0.90 0.90", "84 InGaZn2 84 1.2 2.21 2.21", "85 InGa2 85 1.7 2.56 2.27", "86 In2Ga 86 1.4 0.81 0.81", "87 Ga3 87 1.0 3.89 3.79", "88 Ga2Zn2 138 1.6 1.12 0.96", "89 InGaZn 89 0.8 0.86 0.85", "90 InGaZn 90 1.0 1.92 1.88", "91 Ga2Zn 91 0.7 3.84 2.59", "92 Ga2Zn 92 0.8 2.34 2.34", "93 In2GaZn 93 1.2 2.13 2.12", "94 Ga2Zn 94 1.4 2.59 2.49", "95 InGaZn 95 0.9 2.04 1.83", "96 Ga2Zn 96 1.1 3.16 3.16", "97 InGa2Zn 97 1.0 0.88 0.73", "98 Ga2Zn 98 1.2 3.44 2.38", "99 GaZn2 99 1.0 1.18 1.18", "100 InZn3 100 0.8 1.31 1.31", "101 InGa2 101 1.7 2.60 2.60", "102 In2Zn 102 0.8 2.59 2.59", "103 Ga2Zn 103 1.6 2.85 2.26", "104 Ga2Zn 104 0.9 2.54 1.99", "105 InGaZn 105 0.5 2.62 2.43", "106 In2Ga 106 1.6 2.05 0.72", "107 Ga2Zn 107 1.0 3.16 3.16", "108 Ga3 108 1.1 0.87 0.41", "109 GaZn2 76 1.5 0.69 0.40", "110 InGa2 114 1.9 1.26 1.51", "111 Ga2Zn 111 0.9 3.26 2.40", "112 InGa2Zn 145 3.1 1.37 3.92", "113 Ga2Zn 113 0.9 0.78 0.71", "114 In2Ga 114 1.1 2.04 1.26", "115 Ga2Zn 115 1.1 2.47 2.47", "116 Ga2Zn2 108 2.6 0.87 2.78", "117 In2Ga 117 1.0 1.67 1.60", "118 GaZn3 118 1.0 3.52 3.38", "119 InGaZn 119 0.7 2.35 1.97", "120 In2Ga 120 0.7 1.30 0.77", "121 InGa2Zn 121 0.9 0.94 0.56", "122 InGa2Zn 145 1.6 1.37 1.08", "123 InGa2 145 2.1 1.37 none", "124 Ga2Zn 124 1.5 2.45 2.45", "125 InGa2 125 1.4 1.87 1.87", "126 InGaZn2 126 1.2 1.45 1.37", "127 Ga2Zn 127 0.7 3.26 3.05", "128 InGa2 128 0.8 1.16 1.16", "129 GaZn2 129 1.1 1.18 0.82", "130 InGaZn 130 1.2 1.72 1.72", "131 InGaZn2 131 0.7 2.12 1.99", "132 InGa2 132 1.1 1.75 1.74", "133 Ga3 133 1.3 2.63 2.63", "134 InGaZn 134 0.8 2.69 2.33", "135 InGa2 79 2.6 1.99 2.32", "136 In3Zn 136 1.0 1.39 1.07", "137 GaZn2 137 0.7 3.20 2.29", "138 InGa2Zn 138 1.1 1.12 1.09", "139 GaZn2 76 2.9 0.71 2.87", "140 Ga2Zn 140 1.1 3.19 3.19", "141 InGa2Zn 141 1.0 1.13 1.00", "142 InGa2 142 0.8 3.70 3.70", "143 Ga2Zn 152 2.0 1.73 1.74", "144 InGa2 144 1.2 1.39 1.39", "145 In2Ga 145 1.0 1.37 0.87", "146 InGa2 146 1.2 1.43 1.43", "147 InGaZn2 147 0.8 3.34 2.61", "148 InGa2 148 1.1 2.67 2.67", "149 InGa2 149 1.2 2.07 2.07", "150 Ga2Zn 150 0.9 1.98 1.15", "151 InGaZn 151 0.7 3.10 3.10", "152 GaZn2 152 1.5 2.08 1.73", "153 Ga2Zn 153 1.1 3.42 3.42", "154 InZn3 154 0.7 1.87 1.87", "155 InGa2 155 0.7 3.42 2.88", "156 Ga2Zn 156 1.1 1.26 1.21", "157 Ga3 157 1.0 3.41 3.12", "158 InGaZn 158 1.1 2.24 1.37", "159 Ga2Zn 159 0.9 2.86 2.86", "160 In2Ga 160 0.9 1.78 1.78", "161 In2Zn2 161 0.6 1.18 1.08", "162 In2GaZn 162 1.2 2.10 0.98", "163 GaZn3 163 1.6 1.60 1.57", "164 Ga2Zn2 164 1.3 1.83 1.83", "165 Ga3 165 1.2 2.60 2.60", "166 GaZn3 166 0.8 2.94 2.94", "167 InGaZn 167 0.9 2.04 1.25"], "after_a_plain_relaxation": {"mean_eV": 2.04, "standard_deviation_eV": 0.84, "mean_by_metals_eV": {"InGa2Zn": "1.14 at 6 sites", "Ga2Zn2": "1.28 at 3 sites", "InZn3": "1.51 at 3 sites", "GaZn2": "1.56 at 7 sites", "In2Ga": "1.57 at 7 sites", "InGaZn": "2.04 at 11 sites", "InGa2": "2.08 at 15 sites", "InGaZn2": "2.15 at 5 sites", "GaZn3": "2.16 at 5 sites", "Ga2Zn": "2.56 at 22 sites", "Ga3": "2.60 at 6 sites"}}}, "cell's_gap_eV": {"r²SCAN": 1.77, "HSE06": 2.94, "DD-PBE0": 4.08, "HISS": 3.84, "HSE06, relaxed": 2.99}, "lowest_at_charge_+2": [{"site": "O 76 (GaZn3)", "its_metals_in_the_perfect_film_(and_how_many_O_each_has)": "Zn at 1.89 Å (4 O), Zn at 1.92 Å (4 O), Zn at 2.03 Å (4 O), Ga at 2.07 Å (5 O)", "film's_change": {"furthest_move": "Zn by 1.93 Å", "move_over_0.5_Å": "3 Zn, 6 O and 2 Ga", "bonds_broken": "3 Ga–O and 5 Zn–O", "bonds_made": "2 Ga–O and 6 Zn–O"}, "atoms_within_3.5_Å_xyz": "Zn -0.05 -0.88 -1.62; O -0.50 0.98 -1.90; O -1.01 -0.77 1.88; Zn 1.92 -0.94 0.82; Ga -2.27 -0.68 0.54; O 1.74 -1.50 -0.99; O -1.65 -1.75 -0.81; Zn -1.64 2.16 -0.91; O -2.75 0.98 0.04; O 2.54 0.77 1.38; Ga 0.94 1.83 -2.61; O 1.83 2.57 -1.22; O 0.07 2.05 2.74", "formation_energy_eV": {"r²SCAN": 2.43, "HSE06": 2.54, "DD-PBE0": 3.5, "HISS": 3.33, "HSE06, relaxed": 2.59}, "notes": ["Here or in a minimum beside it the film itself has relaxed for good, for which 0.54 eV, from the search, was added to every method's energy."]}, {"site": "O 76 (GaZn3)", "its_metals_in_the_perfect_film_(and_how_many_O_each_has)": "Zn at 1.89 Å (4 O), Zn at 1.92 Å (4 O), Zn at 2.03 Å (4 O), Ga at 2.07 Å (5 O)", "film's_change": {"furthest_move": "Zn by 1.44 Å", "move_over_0.5_Å": "1 Zn, 5 O and 2 Ga", "bonds_broken": "2 Ga–O and 1 Zn–O", "bonds_made": "2 Ga–O and 3 Zn–O"}, "atoms_within_3.5_Å_xyz": "Zn -0.02 -1.04 -1.63; O -0.51 0.87 -1.69; Zn -0.57 1.92 0.10; O -1.05 -0.86 1.92; Zn 1.97 -1.06 0.80; Ga -2.26 -0.76 0.55; O -1.65 -1.82 -0.81; O 1.77 -1.61 -1.00; O -2.45 1.00 0.08; O 0.00 1.90 2.21; O 2.57 0.66 1.36; O 1.45 2.47 -0.87; Ga 0.88 1.78 -2.50; Zn -2.49 1.31 -1.92", "formation_energy_eV": {"r²SCAN": 2.51, "HSE06": 2.7, "DD-PBE0": 3.71, "HISS": 3.67, "HSE06, relaxed": 2.75}}, {"site": "O 76 (GaZn3)", "its_metals_in_the_perfect_film_(and_how_many_O_each_has)": "Zn at 1.89 Å (4 O), Zn at 1.92 Å (4 O), Zn at 2.03 Å (4 O), Ga at 2.07 Å (5 O)", "film's_change": {"furthest_move": "Zn by 1.94 Å", "move_over_0.5_Å": "4 Zn, 7 O and 2 Ga", "bonds_broken": "1 In–O, 3 Ga–O and 6 Zn–O", "bonds_made": "2 Ga–O and 7 Zn–O"}, "atoms_within_3.5_Å_xyz": "Zn -0.03 -0.88 -1.57; O -0.53 0.96 -1.86; O -1.07 -0.80 1.90; Ga -2.31 -0.67 0.57; O 1.77 -1.48 -0.99; O -1.68 -1.77 -0.78; Zn 2.35 -1.00 0.78; Zn -1.68 2.16 -0.90; O -2.83 0.95 -0.02; O 2.69 0.80 1.37; Ga 0.89 1.83 -2.60; O 0.11 1.99 2.69; O 1.77 2.60 -1.22; Ga -0.09 -2.18 2.73", "formation_energy_eV": {"r²SCAN": 2.56, "HSE06": 2.65, "DD-PBE0": 3.61, "HISS": 3.45, "HSE06, relaxed": 2.7}, "notes": ["Here or in a minimum beside it the film itself has relaxed for good, for which 0.54 eV, from the search, was added to every method's energy."]}], "lowest_at_charge_0,_from_216_starts": [{"site": "O 76 (GaZn3)", "trapped_electrons": {"of_the_highest_filled_level": "In with 3 O has 29% (and gains 0.83 e), Ga with 4 O has 11% (and gains 0.26 e)", "closest_of_those_metals": "In–Ga at 2.79 Å, against 3.40 in the perfect film"}, "film's_change": {"furthest_move": "Zn by 1.98 Å", "move_over_0.5_Å": "3 Zn, 7 O and 4 Ga", "bonds_broken": "2 In–O, 3 Ga–O and 7 Zn–O", "bonds_made": "1 In–O, 2 Ga–O and 7 Zn–O"}, "atoms_within_3.5_Å_xyz": "Zn -0.08 -0.83 -1.62; O -0.96 -0.75 1.86; O -0.52 1.01 -1.91; Zn 1.97 -0.88 0.78; Ga -2.30 -0.68 0.59; O 1.74 -1.47 -1.01; O -1.65 -1.73 -0.78; Zn -1.69 2.17 -0.91; O -2.79 0.94 0.02; O 2.65 0.81 1.34; Ga 0.88 1.91 -2.65; O 1.80 2.60 -1.24; O 0.24 2.01 2.82; Ga -0.09 -2.18 2.72", "formation_energy_eV": {"r²SCAN": 2.7, "HSE06": 2.27, "DD-PBE0": 2.32, "HISS": 2.48, "HSE06, relaxed": 2.26}, "notes": ["Here or in a minimum beside it the film itself has relaxed for good, for which 0.54 eV, from the search, was added to every method's energy."]}, {"site": "O 76 (GaZn3)", "trapped_electrons": {"of_the_highest_filled_level": "In with 3 O has 29% (and gains 0.82 e), Ga with 4 O has 11% (and gains 0.26 e)", "closest_of_those_metals": "In–Ga at 2.79 Å, against 3.40 in the perfect film"}, "film's_change": {"furthest_move": "Zn by 1.99 Å", "move_over_0.5_Å": "3 Zn, 6 O and 4 Ga", "bonds_broken": "2 In–O, 3 Ga–O and 6 Zn–O", "bonds_made": "1 In–O, 2 Ga–O and 6 Zn–O"}, "atoms_within_3.5_Å_xyz": "Zn -0.08 -0.83 -1.63; O -0.98 -0.75 1.84; O -0.52 1.01 -1.91; Zn 1.96 -0.87 0.77; Ga -2.29 -0.70 0.55; O 1.72 -1.47 -1.01; O -1.65 -1.76 -0.80; Zn -1.71 2.16 -0.91; O -2.80 0.92 0.00; O 2.61 0.83 1.35; Ga 0.88 1.91 -2.65; O 1.80 2.60 -1.24; O 0.18 2.02 2.82; Ga -0.11 -2.17 2.71; O 1.71 -1.90 2.39", "formation_energy_eV": {"r²SCAN": 2.7, "HSE06": 2.29, "DD-PBE0": 2.34, "HISS": 2.52, "HSE06, relaxed": 2.26}, "notes": ["Here or in a minimum beside it the film itself has relaxed for good, for which 0.54 eV, from the search, was added to every method's energy."]}], "level_(+2/0)_from_the_conduction_edge_eV": {"r²SCAN": 0.13, "HSE06": -0.13, "DD-PBE0": -0.59, "HISS": -0.42, "HSE06, relaxed": -0.17}, "methods_agree_on_its_sign": false, "notes": ["The defect was undone at 36 minima of charge +2, and gains of up to 0.54 eV were added back at 5 of all 570."], "run_times": ["rough r²SCAN relaxations of a search, in our DFT code, 85 runs (167 atoms): 133 to 629 s each on 8 vCPUs (AMD EPYC, Intel Xeon).", "relaxations with a learned potential, and not DFT, 2 runs (167 atoms): 82 to 93 s each on one shared H100.", "rough r²SCAN relaxations of a search, in our DFT code, 31 runs (167 to 168 atoms): 7 to 62 s each on one H200.", "anneals by molecular dynamics, and relaxations with a learned potential, and not DFT, 2 runs (167 atoms): 358 to 367 s each on one shared H100.", "r²SCAN single points at the search's sites, with the search for lower states, in our DFT code, 7 runs (167 atoms): 13 to 115 s each on one H200.", "rough r²SCAN relaxations of a search, in our DFT code, 4 runs (167 atoms): 36 to 50 s each on one H100.", "r²SCAN relaxation and single point, in our DFT code, 8 runs (167 to 168 atoms): 15 to 19 s each on one H200.", "single points in HSE06, DD-PBE0, HISS, with the search for lower states, in our DFT code, 14 runs (167 to 168 atoms): 36 to 60 s each on one H200.", "HSE06 relaxation and single point, in our DFT code, 7 runs (167 to 168 atoms): 21 to 47 s each on one H200.", "single points in r²SCAN, HSE06, DD-PBE0, HISS, with the search for lower states, in our DFT code (168 atoms): 129 s on one H200.", "single points in HSE06, with the search for lower states, in our DFT code (168 atoms): 38 s on one H200.", "the whole cell's rough r²SCAN force constants, by finite differences, in our DFT code, 8 runs (167 atoms): 113 to 151 s each on one H200.", "HSE06 relaxation and single point, in our DFT code (167 atoms): 27 s on one H100.", "the whole cell's rough r²SCAN force constants, by finite differences, in our DFT code, 2 runs (167 atoms): 130 to 136 s each on one H100.", "r²SCAN saddle search and single point, in our DFT code, 6 runs (167 atoms): 13 to 22 s each on one H200.", "HSE06 saddle search and single point, in our DFT code, 6 runs (167 atoms): 28 to 46 s each on one H200.", "the molecule O₂ in each method, in our DFT code (2 atoms): 68 s on one H200."]}